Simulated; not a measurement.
{"series": "The resistivity of foreign atoms between the sites of Al2Ca", "what_changes": "the foreign element", "about": "These values are gathered from the members' own records, and the series may have further members that aren't given here. A pair of members is compared in the methods that have both. The methods disagree on it if two put it in opposite orders, each by more than any stated margin, and it's otherwise too close to tell if one is within that margin. Signs are counted likewise. A percentage is null where the mean size is within the margin. Agreement between methods doesn't show that they're right.", "quantities": [{"quantity": "the added resistivity in the dilute limit, in µΩ·cm per at.%, as a mean over directions", "methods_and_checks": ["The cold residual resistivity of a lone relaxed defect, by plane-wave PAW DFT, with no spin–orbit coupling. This method passed its lab check on elemental metals. The main method differed from the measured residual resistivities of 67 solutes and vacancies, in 12 elemental metals, by 30% on average, where our limit for passing is 35%. The 6 vacancies were off by a factor of 1.6 on average (5 too high), and the 12 solutes in cobalt by a factor of 1.6 on average (11 too low). The worst was a magnetic solute, too low by a factor of 4.9 in r²SCAN, but within a quarter in three other functionals. The main method differed from 6 less certain values, among them Ru's only two, by a factor of 2.3 on average. We found no measurement for Rh, Ir or a compound."], "members": [{"member": "C", "r²SCAN": 15.7, "PBEsol": 15.1, "RPBE": 14.7, "LAK": 15.9}, {"member": "N", "r²SCAN": 16.1, "PBEsol": 15.5, "RPBE": 15.2, "LAK": 16.3}, {"member": "O", "r²SCAN": 12.0, "PBEsol": 11.8, "RPBE": 11.3, "LAK": 12.1}, {"member": "Cl", "r²SCAN": 15.4, "PBEsol": 15.0, "RPBE": 14.3, "LAK": 15.5}], "agreement": {"margin": 0.1, "all methods": {"on_each_member's_sign": {"agree": 4, "disagree": 0}, "on_each_pair's_order": {"agree": 5, "disagree": 0, "too_close_to_tell": 1}}, "PBEsol against r²SCAN": {"on_each_member's_sign": {"agree": 4, "disagree": 0}, "on_each_pair's_order": {"agree": 5, "disagree": 0, "too_close_to_tell": 1}, "mean_difference": -0.45, "mean_absolute_difference_as_percent_of_the_mean_size": 3.0, "mean_absolute_difference_in_changes_between_members_as_percent_of_their_mean_size": 11.1}, "RPBE against r²SCAN": {"on_each_member's_sign": {"agree": 4, "disagree": 0}, "on_each_pair's_order": {"agree": 6, "disagree": 0}, "mean_difference": -0.925, "mean_absolute_difference_as_percent_of_the_mean_size": 6.3, "mean_absolute_difference_in_changes_between_members_as_percent_of_their_mean_size": 10.3}, "LAK against r²SCAN": {"on_each_member's_sign": {"agree": 4, "disagree": 0}, "on_each_pair's_order": {"agree": 6, "disagree": 0}, "mean_difference": 0.15, "mean_absolute_difference_as_percent_of_the_mean_size": 1.0, "mean_absolute_difference_in_changes_between_members_as_percent_of_their_mean_size": 3.2}}}]}